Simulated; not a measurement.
{"material": "amorphous B₀.₅Ga₀.₅O₁.₂₉N₀.₁₄ on InGaP₂", "family": "amorphous insulators on silicon, germanium and other cubic channels", "design": {"channel": "InGaP2", "host": "Ga", "guest": "B", "share": 0.5, "nitrogen": 0.1}, "what": "one periodic stack of amorphous B₀.₅Ga₀.₅O₁.₂₉N₀.₁₄ and InGaP₂(001), with two interfaces", "formula": "Ga58In24B34N10O99P40", "method": "A stack is periodic, with two abrupt interfaces on InGaP₂(001), and has no native oxide, interlayer, hydrogen or fixed charge. Both of the channel's faces end in Ga and In. The insulator has just enough extra anions to take the electrons of the faces' cut bonds. The channel is an unstrained, ordered cell of eight atoms, and not a random alloy. The insulator was melted and quenched between the faces by the learned potential PET-MAD, with every mass set to 25 u, under restraints that keep the channel whole, its back bonds free of anions, the anions apart and the film unpolarised. Then r²SCAN relaxed it for up to about eight steps at one k-point, with the channel's inner planes held, and lined up the two sides by the potentials at their atoms. The insulator's edges are medians over 6 cells of the glass alone, which PET-MAD quenched and r²SCAN relaxed. They are from PBE0 with 1/ε∞ of exact exchange, in one snapshot of PET-MAD's zero-point and 300 K vibrations. The channel's edges are HSE06's at r²SCAN's lattice, with the valence edge raised as spin–orbit coupling raises r²SCAN's. The code is our DFT code, but for the channel's lattice and spin–orbit shift and the glass's ε∞, which are VASP's.", "check_against_measurements": {"summary": "This method failed its check, against internal photoemission from one group on 12 channels and photoemission from seven groups on silicon. Between channels, a change in the insulator's conduction edge over the channel's valence edge was 0.68 eV off (root mean square), where 0.5 was allowed and predicting no change gives 0.70. A change of insulator was 0.69 eV off for electrons, against 0.64, and 0.87 for holes, against 0.92. Without silica, both were about twice as far off as predicting no change. Against internal photoemission, the conduction edges of insulators other than silica lay 0.5 eV too low on silicon, on average, and 0.5 eV too high on germanium. Barriers for holes were 0.7 eV too high on average, and Al₂O₃'s and HfO₂'s on silicon 0.9 to 2.3 eV too high. Nine of the alloy channels weren't compared, SiGe among them. The channel's gap, which the barrier for electrons subtracts, is unchecked, as are the density, the permittivity and the bonds.", "properties": {}}, "caveats": ["The potential feels no long-range field, and it sets where the ions near the interface end up, and so the interface's dipole. Melting eight pairs again in r²SCAN moved their mean barriers by up to 0.7 eV, and the standard errors leave that out.", "A stack has a gap if r²SCAN gives it over 0.3 eV at its one k-point. The others are averaged in, and the mean is unsound if they are the majority.", "By our own rule, a cell is partly crystallised if its cations' strongest Bragg peak is over half a perfect crystal's. Glassy ones have 0.15 to 0.4 of it, and some lie between.", "The hybrid's gaps of these glasses can miss those of real films by about 2 eV either way. Silica's is 9.9 eV against a measured 8.9 (Afanas'ev and Stesmans, 2000)."], "this_stack": {"electron_barrier_ev": 1.577, "hole_barrier_ev": 3.0, "r2scan_gap_at_one_k_point_ev": 1.95}, "mean_of_all_stacks": {"electron_barrier_ev": 1.923, "hole_barrier_ev": 2.654, "percent_with_a_gap": 90.0}, "partly_crystallised": false, "strongest_bragg_peak_of_the_cations": 0.153, "mean_atom_of_the_channel_faces": {"bonds_to_insulator_anions": 2.062, "bonds_to_insulator_cations": 0.062, "bonds_along_the_face": 0.0, "share_with_under_four_bonds": 0.062}, "largest_force_left_ev_angstrom": 0.115, "quench_ps": 15.0, "structure_from_learned_potential": {"lattice_angstrom": [[11.355, 0.0, 0.0], [0.0, 11.355, 0.0], [0.0, 0.0, 34.171]], "sites_fractional": [["Ga", 0.0287, 0.0119, 0.4119], ["In", 0.2482, 0.2444, 0.4197], ["Ga", 0.0038, 0.4977, 0.3973], ["In", 0.2295, 0.7348, 0.42], ["Ga", 0.4951, 0.9905, 0.4028], ["In", 0.792, 0.2827, 0.4255], ["Ga", 0.5109, 0.4875, 0.409], ["In", 0.7177, 0.7155, 0.416], ["P", 0.1244, 0.3585, 0.3687], ["P", 0.3841, 0.1325, 0.3723], ["P", 0.118, 0.8672, 0.3723], ["P", 0.3835, 0.6269, 0.3757], ["P", 0.6315, 0.3588, 0.373], ["P", 0.8885, 0.1298, 0.3793], ["P", 0.6173, 0.8629, 0.3707], ["P", 0.8803, 0.633, 0.3692], ["Ga", 0.9971, 0.2456, 0.331], ["In", 0.2509, 0.9988, 0.3319], ["Ga", 0.9988, 0.7516, 0.3304], ["In", 0.2538, 0.5024, 0.3319], ["Ga", 0.5057, 0.2517, 0.3315], ["In", 0.7538, 0.0025, 0.334], ["Ga", 0.4941, 0.7465, 0.3311], ["In", 0.7489, 0.4971, 0.3313], ["P", 0.1144, 0.125, 0.2908], ["P", 0.3856, 0.375, 0.2908], ["P", 0.1144, 0.625, 0.2908], ["P", 0.3856, 0.875, 0.2908], ["P", 0.6144, 0.125, 0.2908], ["P", 0.8856, 0.375, 0.2908], ["P", 0.6144, 0.625, 0.2908], ["P", 0.8856, 0.875, 0.2908], ["Ga", 0.0, 0.0, 0.2492], ["In", 0.25, 0.25, 0.2492], ["Ga", 0.0, 0.5, 0.2492], ["In", 0.25, 0.75, 0.2492], ["Ga", 0.5, 0.0, 0.2492], ["In", 0.75, 0.25, 0.2492], ["Ga", 0.5, 0.5, 0.2492], ["In", 0.75, 0.75, 0.2492], ["P", 0.1144, 0.375, 0.2077], ["P", 0.3856, 0.125, 0.2077], ["P", 0.1144, 0.875, 0.2077], ["P", 0.3856, 0.625, 0.2077], ["P", 0.6144, 0.375, 0.2077], ["P", 0.8856, 0.125, 0.2077], ["P", 0.6144, 0.875, 0.2077], ["P", 0.8856, 0.625, 0.2077], ["Ga", 0.0, 0.25, 0.1661], ["In", 0.25, 0.0, 0.1661], ["Ga", 0.0, 0.75, 0.1661], ["In", 0.25, 0.5, 0.1661], ["Ga", 0.5, 0.25, 0.1661], ["In", 0.75, 0.0, 0.1661], ["Ga", 0.5, 0.75, 0.1661], ["In", 0.75, 0.5, 0.1661], ["P", 0.1144, 0.125, 0.1246], ["P", 0.3856, 0.375, 0.1246], ["P", 0.1144, 0.625, 0.1246], ["P", 0.3856, 0.875, 0.1246], ["P", 0.6144, 0.125, 0.1246], ["P", 0.8856, 0.375, 0.1246], ["P", 0.6144, 0.625, 0.1246], ["P", 0.8856, 0.875, 0.1246], ["Ga", 0.9998, 0.9992, 0.0833], ["In", 0.2542, 0.244, 0.0828], ["Ga", 0.0054, 0.4932, 0.084], ["In", 0.257, 0.7462, 0.0815], ["Ga", 0.5034, 0.9946, 0.0843], ["In", 0.7584, 0.2465, 0.0803], ["Ga", 0.5069, 0.498, 0.0834], ["In", 0.7532, 0.7477, 0.082], ["P", 0.1223, 0.3733, 0.0409], ["P", 0.392, 0.1148, 0.0433], ["P", 0.1228, 0.8828, 0.0451], ["P", 0.4038, 0.6223, 0.0381], ["P", 0.6196, 0.3782, 0.0401], ["P", 0.8941, 0.1178, 0.036], ["P", 0.6201, 0.8805, 0.0409], ["P", 0.8895, 0.6118, 0.0441], ["Ga", 0.0396, 0.2253, 0.9986], ["In", 0.2552, 0.0013, 0.9993], ["Ga", 0.0108, 0.7483, 0.0102], ["In", 0.2868, 0.4726, 0.0019], ["Ga", 0.5075, 0.2407, 0.0032], ["In", 0.7234, 0.0291, 0.9948], ["Ga", 0.5374, 0.7359, 0.9984], ["In", 0.7511, 0.5057, 0.9972], ["O", 0.7237, 0.2897, 0.6832], ["O", 0.5382, 0.3989, 0.5986], ["O", 0.4823, 0.7395, 0.6387], ["O", 0.0506, 0.4707, 0.521], ["Ga", 0.0329, 0.3993, 0.6383], ["O", 0.3539, 0.3063, 0.6011], ["Ga", 0.6711, 0.526, 0.4838], ["B", 0.7361, 0.0957, 0.5412], ["O", 0.2424, 0.9175, 0.5846], ["O", 0.6154, 0.1595, 0.9757], ["B", 0.7998, 0.9167, 0.8197], ["B", 0.4408, 0.2583, 0.7447], ["O", 0.176, 0.1562, 0.9776], ["Ga", 0.5339, 0.5708, 0.6452], ["Ga", 0.9366, 0.424, 0.4868], ["Ga", 0.9782, 0.1819, 0.5283], ["O", 0.0747, 0.0886, 0.8717], ["O", 0.1184, 0.6515, 0.9856], ["Ga", 0.7879, 0.775, 0.9561], ["O", 0.2574, 0.7644, 0.9029], ["O", 0.1215, 0.3067, 0.7613], ["B", 0.0916, 0.5627, 0.961], ["B", 0.4681, 0.1171, 0.9114], ["O", 0.2049, 0.3936, 0.4618], ["O", 0.0998, 0.5358, 0.6667], ["O", 0.0275, 0.2992, 0.5636], ["Ga", 0.9419, 0.923, 0.5479], ["Ga", 0.1566, 0.9918, 0.4846], ["O", 0.3187, 0.9407, 0.6658], ["Ga", 0.1505, 0.7189, 0.8622], ["O", 0.999, 0.7397, 0.8809], ["B", 0.2783, 0.6235, 0.7958], ["B", 0.0522, 0.4153, 0.5562], ["B", 0.5444, 0.7216, 0.5308], ["Ga", 0.0022, 0.4658, 0.8467], ["B", 0.1958, 0.5111, 0.4546], ["B", 0.6676, 0.2872, 0.5079], ["O", 0.7039, 0.9105, 0.9458], ["N", 0.6933, 0.9584, 0.8304], ["O", 0.0788, 0.8207, 0.7618], ["O", 0.6353, 0.8537, 0.6083], ["B", 0.7092, 0.9218, 0.5853], ["Ga", 0.0628, 0.2291, 0.8961], ["O", 0.9701, 0.6791, 0.6415], ["O", 0.5381, 0.8041, 0.7861], ["B", 0.9073, 0.8569, 0.4681], ["Ga", 0.367, 0.3679, 0.4836], ["O", 0.5443, 0.308, 0.7541], ["O", 0.981, 0.5337, 0.9498], ["O", 0.2498, 0.71, 0.8205], ["Ga", 0.5351, 0.89, 0.8306], ["B", 0.307, 0.6039, 0.7242], ["O", 0.4193, 0.371, 0.4335], ["O", 0.4729, 0.23, 0.8962], ["O", 0.3806, 0.9225, 0.758], ["O", 0.6384, 0.2347, 0.8507], ["O", 0.9313, 0.3703, 0.7372], ["O", 0.0607, 0.8156, 0.573], ["O", 0.9833, 0.2577, 0.9492], ["O", 0.1251, 0.8981, 0.8481], ["O", 0.3411, 0.2138, 0.4932], ["O", 0.9418, 0.2631, 0.6555], ["B", 0.5457, 0.7776, 0.6045], ["Ga", 0.4145, 0.6994, 0.9041], ["B", 0.6216, 0.3437, 0.5761], ["O", 0.6997, 0.1747, 0.5125], ["B", 0.4974, 0.4972, 0.8798], ["B", 0.2304, 0.9778, 0.6931], ["O", 0.8466, 0.1524, 0.8027], ["O", 0.8743, 0.5709, 0.8636], ["N", 0.4951, 0.7292, 0.57], ["O", 0.9119, 0.8338, 0.9802], ["O", 0.671, 0.6083, 0.6234], ["O", 0.5173, 0.3957, 0.8596], ["Ga", 0.395, 0.8888, 0.4858], ["B", 0.3438, 0.9793, 0.7918], ["O", 0.4784, 0.1207, 0.5368], ["O", 0.823, 0.8895, 0.5843], ["Ga", 0.5641, 0.892, 0.9198], ["O", 0.0033, 0.9335, 0.4592], ["B", 0.2292, 0.8592, 0.9279], ["Ga", 0.3212, 0.0206, 0.6142], ["B", 0.0944, 0.8123, 0.7237], ["N", 0.2373, 0.0982, 0.7072], ["Ga", 0.1734, 0.1448, 0.7583], ["O", 0.5423, 0.0342, 0.8983], ["O", 0.7155, 0.2872, 0.5913], ["N", 0.4339, 0.2239, 0.7019], ["O", 0.2718, 0.647, 0.5376], ["O", 0.245, 0.854, 0.4665], ["B", 0.5311, 0.0545, 0.5666], ["O", 0.2056, 0.7171, 0.6063], ["N", 0.6563, 0.0216, 0.5628], ["O", 0.6508, 0.6573, 0.524], ["O", 0.5912, 0.5735, 0.8851], ["N", 0.6113, 0.5828, 0.4386], ["N", 0.9592, 0.3408, 0.8771], ["B", 0.0139, 0.3781, 0.7652], ["O", 0.684, 0.349, 0.4738], ["O", 0.4722, 0.0277, 0.5997], ["Ga", 0.071, 0.9356, 0.7988], ["O", 0.0796, 0.4849, 0.5894], ["O", 0.3396, 0.2544, 0.7676], ["Ga", 0.2597, 0.3967, 0.767], ["O", 0.5293, 0.4784, 0.6871], ["B", 0.3139, 0.5754, 0.5105], ["O", 0.2339, 0.1513, 0.6236], ["O", 0.4116, 0.9927, 0.8236], ["O", 0.8258, 0.5412, 0.4988], ["O", 0.9063, 0.4268, 0.4332], ["O", 0.4852, 0.7748, 0.9486], ["N", 0.3784, 0.5198, 0.6203], ["O", 0.3787, 0.0971, 0.9377], ["O", 0.489, 0.7674, 0.4993], ["O", 0.6797, 0.6679, 0.9787], ["Ga", 0.8206, 0.6868, 0.5263], ["O", 0.0628, 0.0392, 0.5274], ["Ga", 0.0452, 0.6534, 0.5896], ["O", 0.2741, 0.5901, 0.4714], ["O", 0.0246, 0.0806, 0.7749], ["O", 0.9023, 0.8893, 0.8102], ["O", 0.8556, 0.0853, 0.546], ["O", 0.7688, 0.4443, 0.9379], ["O", 0.1193, 0.5703, 0.4302], ["O", 0.3839, 0.3278, 0.9772], ["Ga", 0.9245, 0.3959, 0.9272], ["Ga", 0.2641, 0.5011, 0.6621], ["Ga", 0.8745, 0.2545, 0.7066], ["B", 0.4188, 0.4063, 0.6048], ["B", 0.4769, 0.8438, 0.7553], ["Ga", 0.7156, 0.1198, 0.8296], ["O", 0.1585, 0.9488, 0.9147], ["Ga", 0.2915, 0.2301, 0.9459], ["O", 0.507, 0.8104, 0.7183], ["O", 0.2168, 0.3003, 0.9036], ["O", 0.1438, 0.9012, 0.7008], ["N", 0.8945, 0.8196, 0.5077], ["B", 0.3377, 0.1591, 0.7], ["O", 0.4828, 0.9787, 0.4534], ["O", 0.8631, 0.1207, 0.7334], ["Ga", 0.2431, 0.4661, 0.8973], ["O", 0.2832, 0.4832, 0.7193], ["O", 0.3154, 0.6593, 0.6883], ["O", 0.0141, 0.4579, 0.7939], ["O", 0.9223, 0.263, 0.4861], ["Ga", 0.7948, 0.3209, 0.6353], ["O", 0.6113, 0.3547, 0.5361], ["B", 0.173, 0.8253, 0.5884], ["O", 0.149, 0.0955, 0.4401], ["B", 0.0439, 0.6452, 0.672], ["B", 0.3793, 0.1191, 0.5142], ["O", 0.8372, 0.8323, 0.4374], ["O", 0.5143, 0.8047, 0.8762], ["O", 0.876, 0.4602, 0.6331], ["O", 0.8057, 0.7017, 0.9077], ["O", 0.8881, 0.6358, 0.5722], ["B", 0.9037, 0.6759, 0.8835], ["O", 0.3142, 0.0157, 0.5111], ["O", 0.0645, 0.7084, 0.7043], ["O", 0.1899, 0.4947, 0.9496], ["Ga", 0.4016, 0.8018, 0.6806], ["Ga", 0.5789, 0.3371, 0.7019], ["B", 0.9059, 0.1175, 0.7705], ["O", 0.3892, 0.4839, 0.5186], ["O", 0.196, 0.3477, 0.6457], ["Ga", 0.7383, 0.5494, 0.898], ["B", 0.2596, 0.266, 0.6232], ["N", 0.3884, 0.5405, 0.8944], ["O", 0.313, 0.6611, 0.758], ["O", 0.2775, 0.5052, 0.8036], ["Ga", 0.8239, 0.6095, 0.6213], ["O", 0.2746, 0.8613, 0.9636], ["Ga", 0.3516, 0.6544, 0.5844], ["B", 0.1191, 0.9799, 0.8782], ["O", 0.1307, 0.5464, 0.8688], ["O", 0.2298, 0.0274, 0.7905], ["B", 0.5439, 0.2821, 0.8688]]}, "structure_after_r2scan": {"lattice_angstrom": [[11.355, 0.0, 0.0], [0.0, 11.355, 0.0], [0.0, 0.0, 34.171]], "sites_fractional": [["Ga", 0.0241, 0.0172, 0.4125], ["In", 0.2456, 0.249, 0.4205], ["Ga", 0.9998, 0.5013, 0.3982], ["In", 0.222, 0.7401, 0.4215], ["Ga", 0.4906, 0.9911, 0.4039], ["In", 0.7866, 0.2911, 0.4237], ["Ga", 0.504, 0.4912, 0.4126], ["In", 0.7126, 0.7135, 0.419], ["P", 0.1209, 0.3612, 0.3697], ["P", 0.3829, 0.1356, 0.3732], ["P", 0.1127, 0.8707, 0.3731], ["P", 0.3788, 0.6307, 0.3776], ["P", 0.6242, 0.3651, 0.374], ["P", 0.8851, 0.134, 0.3792], ["P", 0.614, 0.862, 0.3724], ["P", 0.8756, 0.6362, 0.3702], ["Ga", 0.997, 0.2462, 0.3311], ["In", 0.2506, 0.999, 0.3325], ["Ga", 0.9972, 0.7514, 0.3305], ["In", 0.2536, 0.5029, 0.3327], ["Ga", 0.5052, 0.2525, 0.3315], ["In", 0.7518, 0.0007, 0.3347], ["Ga", 0.4928, 0.7455, 0.3317], ["In", 0.7479, 0.4974, 0.3315], ["P", 0.1144, 0.125, 0.2908], ["P", 0.3856, 0.375, 0.2908], ["P", 0.1144, 0.625, 0.2908], ["P", 0.3856, 0.875, 0.2908], ["P", 0.6144, 0.125, 0.2908], ["P", 0.8856, 0.375, 0.2908], ["P", 0.6144, 0.625, 0.2908], ["P", 0.8856, 0.875, 0.2908], ["Ga", 0.0, 0.0, 0.2492], ["In", 0.25, 0.25, 0.2492], ["Ga", 0.0, 0.5, 0.2492], ["In", 0.25, 0.75, 0.2492], ["Ga", 0.5, 0.0, 0.2492], ["In", 0.75, 0.25, 0.2492], ["Ga", 0.5, 0.5, 0.2492], ["In", 0.75, 0.75, 0.2492], ["P", 0.1144, 0.375, 0.2077], ["P", 0.3856, 0.125, 0.2077], ["P", 0.1144, 0.875, 0.2077], ["P", 0.3856, 0.625, 0.2077], ["P", 0.6144, 0.375, 0.2077], ["P", 0.8856, 0.125, 0.2077], ["P", 0.6144, 0.875, 0.2077], ["P", 0.8856, 0.625, 0.2077], ["Ga", 0.0, 0.25, 0.1661], ["In", 0.25, 0.0, 0.1661], ["Ga", 0.0, 0.75, 0.1661], ["In", 0.25, 0.5, 0.1661], ["Ga", 0.5, 0.25, 0.1661], ["In", 0.75, 0.0, 0.1661], ["Ga", 0.5, 0.75, 0.1661], ["In", 0.75, 0.5, 0.1661], ["P", 0.1144, 0.125, 0.1246], ["P", 0.3856, 0.375, 0.1246], ["P", 0.1144, 0.625, 0.1246], ["P", 0.3856, 0.875, 0.1246], ["P", 0.6144, 0.125, 0.1246], ["P", 0.8856, 0.375, 0.1246], ["P", 0.6144, 0.625, 0.1246], ["P", 0.8856, 0.875, 0.1246], ["Ga", 0.9965, 0.0024, 0.0839], ["In", 0.2505, 0.2479, 0.0832], ["Ga", 0.0023, 0.4966, 0.0845], ["In", 0.2523, 0.7501, 0.0817], ["Ga", 0.5001, 0.9981, 0.0847], ["In", 0.7547, 0.2492, 0.0807], ["Ga", 0.5037, 0.5001, 0.0837], ["In", 0.7489, 0.7517, 0.0826], ["P", 0.1181, 0.3782, 0.0417], ["P", 0.3882, 0.1192, 0.044], ["P", 0.1177, 0.8873, 0.0452], ["P", 0.3977, 0.6252, 0.0394], ["P", 0.6156, 0.3807, 0.0407], ["P", 0.89, 0.1215, 0.0368], ["P", 0.6163, 0.8851, 0.0418], ["P", 0.8844, 0.6153, 0.0453], ["Ga", 0.0327, 0.2327, 0.9999], ["In", 0.2484, 0.0107, 0.0], ["Ga", 0.0008, 0.7545, 0.0112], ["In", 0.2804, 0.4776, 0.0023], ["Ga", 0.5023, 0.245, 0.0037], ["In", 0.7203, 0.0333, 0.9958], ["Ga", 0.5294, 0.7403, 0.001], ["In", 0.7454, 0.5111, 0.9986], ["O", 0.7177, 0.312, 0.683], ["O", 0.5241, 0.4363, 0.5914], ["O", 0.4759, 0.7609, 0.6432], ["O", 0.0375, 0.4895, 0.5219], ["Ga", 0.027, 0.4228, 0.6389], ["O", 0.3534, 0.3281, 0.6054], ["Ga", 0.654, 0.5345, 0.4901], ["B", 0.7247, 0.1152, 0.5457], ["O", 0.2191, 0.9491, 0.5911], ["O", 0.6097, 0.1619, 0.9767], ["B", 0.7814, 0.931, 0.8231], ["B", 0.44, 0.2777, 0.7477], ["O", 0.1694, 0.1659, 0.9788], ["Ga", 0.5227, 0.5935, 0.6479], ["Ga", 0.9236, 0.4385, 0.4879], ["Ga", 0.9694, 0.1993, 0.5315], ["O", 0.0567, 0.0958, 0.8753], ["O", 0.1082, 0.6592, 0.9861], ["Ga", 0.7751, 0.7794, 0.9577], ["O", 0.2402, 0.7714, 0.9054], ["O", 0.1177, 0.3196, 0.7663], ["B", 0.0788, 0.5677, 0.9629], ["B", 0.4583, 0.1232, 0.9122], ["O", 0.1934, 0.4008, 0.4639], ["O", 0.0935, 0.5593, 0.6678], ["O", 0.0213, 0.319, 0.5658], ["Ga", 0.9295, 0.9416, 0.5495], ["Ga", 0.1442, 0.0014, 0.4859], ["O", 0.3118, 0.9609, 0.671], ["Ga", 0.132, 0.7277, 0.8652], ["O", 0.981, 0.7473, 0.8842], ["B", 0.262, 0.6395, 0.7986], ["B", 0.0425, 0.4351, 0.5571], ["B", 0.5331, 0.738, 0.5347], ["Ga", 0.9881, 0.4735, 0.8485], ["B", 0.1854, 0.5182, 0.4568], ["B", 0.6664, 0.3048, 0.507], ["O", 0.6928, 0.9153, 0.9473], ["N", 0.6741, 0.9724, 0.8326], ["O", 0.0593, 0.8361, 0.7652], ["O", 0.631, 0.8692, 0.6124], ["B", 0.7024, 0.9399, 0.5892], ["Ga", 0.0506, 0.2376, 0.8988], ["O", 0.9642, 0.7039, 0.6427], ["O", 0.5139, 0.8145, 0.7917], ["B", 0.8972, 0.8673, 0.4698], ["Ga", 0.3504, 0.3742, 0.4863], ["O", 0.5474, 0.3226, 0.7548], ["O", 0.967, 0.5375, 0.9532], ["O", 0.2313, 0.7242, 0.8236], ["Ga", 0.5164, 0.9045, 0.8353], ["B", 0.2944, 0.6209, 0.7274], ["O", 0.4104, 0.3745, 0.437], ["O", 0.4602, 0.2359, 0.8968], ["O", 0.3623, 0.9381, 0.7628], ["O", 0.6107, 0.2513, 0.8459], ["O", 0.9352, 0.3806, 0.736], ["O", 0.0516, 0.8344, 0.5736], ["O", 0.972, 0.2649, 0.9511], ["O", 0.1069, 0.9069, 0.8516], ["O", 0.3268, 0.2204, 0.4973], ["O", 0.9338, 0.2863, 0.654], ["B", 0.5372, 0.7984, 0.6084], ["Ga", 0.398, 0.7084, 0.9073], ["B", 0.6171, 0.3847, 0.5735], ["O", 0.6808, 0.1941, 0.5186], ["B", 0.4757, 0.5027, 0.8795], ["B", 0.2231, 0.9964, 0.6983], ["O", 0.8195, 0.1621, 0.7996], ["O", 0.86, 0.5775, 0.8649], ["N", 0.4849, 0.7518, 0.574], ["O", 0.8971, 0.8395, 0.9827], ["O", 0.6646, 0.6212, 0.628], ["O", 0.4758, 0.4011, 0.8579], ["Ga", 0.3806, 0.8946, 0.4871], ["B", 0.3258, 0.9958, 0.7965], ["O", 0.4634, 0.1271, 0.5411], ["O", 0.8168, 0.9094, 0.5881], ["Ga", 0.5514, 0.8985, 0.9227], ["O", 0.9931, 0.9442, 0.4606], ["B", 0.2152, 0.8666, 0.9304], ["Ga", 0.3138, 0.0401, 0.6194], ["B", 0.0823, 0.8297, 0.7274], ["N", 0.2273, 0.1166, 0.7123], ["Ga", 0.154, 0.1566, 0.7615], ["O", 0.5331, 0.04, 0.8997], ["O", 0.7053, 0.3281, 0.5915], ["N", 0.4234, 0.2435, 0.705], ["O", 0.2616, 0.6593, 0.5404], ["O", 0.2307, 0.8601, 0.4683], ["B", 0.5205, 0.066, 0.5709], ["O", 0.1972, 0.7418, 0.6084], ["N", 0.6472, 0.0386, 0.5674], ["O", 0.6394, 0.6735, 0.5286], ["O", 0.5772, 0.5687, 0.8828], ["N", 0.5966, 0.5904, 0.4439], ["N", 0.9473, 0.348, 0.8789], ["B", 0.0083, 0.3899, 0.7667], ["O", 0.6802, 0.3507, 0.471], ["O", 0.464, 0.0378, 0.6044], ["Ga", 0.0524, 0.9492, 0.8028], ["O", 0.0704, 0.5067, 0.5901], ["O", 0.3442, 0.2757, 0.7723], ["Ga", 0.2568, 0.4106, 0.7701], ["O", 0.5136, 0.4909, 0.6872], ["B", 0.2996, 0.5833, 0.5137], ["O", 0.2355, 0.1744, 0.6302], ["O", 0.3935, 0.0084, 0.8284], ["O", 0.8126, 0.5558, 0.5003], ["O", 0.8998, 0.4347, 0.4342], ["O", 0.4753, 0.779, 0.9514], ["N", 0.3691, 0.5434, 0.6223], ["O", 0.3711, 0.1041, 0.9393], ["O", 0.4738, 0.7755, 0.503], ["O", 0.6704, 0.6718, 0.9814], ["Ga", 0.8086, 0.7021, 0.5275], ["O", 0.0504, 0.0543, 0.5287], ["Ga", 0.0357, 0.6744, 0.5901], ["O", 0.2616, 0.5981, 0.4745], ["O", 0.0061, 0.0935, 0.7776], ["O", 0.8854, 0.9056, 0.8149], ["O", 0.8444, 0.1072, 0.5502], ["O", 0.7548, 0.4499, 0.9389], ["O", 0.1123, 0.5768, 0.4312], ["O", 0.3777, 0.3335, 0.9781], ["Ga", 0.9107, 0.4023, 0.9289], ["Ga", 0.2577, 0.5221, 0.6646], ["Ga", 0.8698, 0.2709, 0.7049], ["B", 0.4102, 0.4335, 0.6045], ["B", 0.4569, 0.8569, 0.7605], ["Ga", 0.6915, 0.1337, 0.8282], ["O", 0.141, 0.9557, 0.9185], ["Ga", 0.2841, 0.2382, 0.9464], ["O", 0.4909, 0.8248, 0.7238], ["O", 0.2054, 0.3074, 0.9047], ["O", 0.1385, 0.9184, 0.7064], ["N", 0.8794, 0.8379, 0.5099], ["B", 0.3262, 0.1802, 0.7043], ["O", 0.4703, 0.9806, 0.4543], ["O", 0.8584, 0.1359, 0.731], ["Ga", 0.228, 0.4743, 0.899], ["O", 0.2726, 0.5003, 0.7224], ["O", 0.3068, 0.6762, 0.6915], ["O", 0.9974, 0.4681, 0.7956], ["O", 0.9101, 0.2782, 0.49], ["Ga", 0.7872, 0.3519, 0.6356], ["O", 0.6224, 0.3954, 0.5322], ["B", 0.1601, 0.8496, 0.5914], ["O", 0.1431, 0.1022, 0.4411], ["B", 0.0367, 0.6677, 0.6733], ["B", 0.3658, 0.1252, 0.5176], ["O", 0.8326, 0.8332, 0.4389], ["O", 0.498, 0.8122, 0.8793], ["O", 0.8713, 0.4883, 0.6366], ["O", 0.7877, 0.7042, 0.9095], ["O", 0.8774, 0.6555, 0.574], ["B", 0.8865, 0.6817, 0.8854], ["O", 0.3021, 0.0212, 0.5133], ["O", 0.0535, 0.7289, 0.7063], ["O", 0.1758, 0.498, 0.9515], ["Ga", 0.3914, 0.82, 0.6845], ["Ga", 0.5715, 0.353, 0.7023], ["B", 0.8889, 0.1305, 0.7694], ["O", 0.3691, 0.4881, 0.5225], ["O", 0.1899, 0.3713, 0.6478], ["Ga", 0.7223, 0.5517, 0.8984], ["B", 0.258, 0.2892, 0.6272], ["N", 0.3734, 0.5498, 0.8976], ["O", 0.2954, 0.6797, 0.761], ["O", 0.2646, 0.5215, 0.8064], ["Ga", 0.8164, 0.636, 0.6235], ["O", 0.2675, 0.8694, 0.965], ["Ga", 0.3403, 0.6765, 0.5866], ["B", 0.1013, 0.9875, 0.8819], ["O", 0.1147, 0.5556, 0.8712], ["O", 0.2119, 0.0445, 0.7952], ["B", 0.5169, 0.2914, 0.8665]]}, "definitions": "The barrier for holes is the channel's valence edge less the insulator's, and that for electrons is the insulator's conduction edge less the channel's. By our own rule, the glass's valence edge passes over one filled level for every 20 anions, which in oxides usually puts it 0.2 to 0.7 eV under the highest, and with nitrogen can put it further. Its conduction edge passes over up to as many empty levels that are spread over fewer than ten atoms.", "run_times": ["r²SCAN and HSE06 on the channel's crystal in our DFT code (8 atoms): 85 s on 16 vCPUs (Intel Xeon).", "melt, quench and vibrations of the glass with PET-MAD, 6 runs (131 atoms): 3,171 to 3,318 s each on 4 vCPUs (AMD EPYC).", "r²SCAN relaxation of the glass in our DFT code, 6 runs (131 atoms): 313 to 1,326 s each on 16 vCPUs (Intel Xeon).", "levels of the glass in our DFT code, once with HSE06 and twice with dielectric-dependent PBE0, 6 runs (131 atoms): 345 to 1,066 s each on 16 vCPUs (AMD EPYC, Intel Xeon).", "melt and quench of the insulator on the channel with PET-MAD, 10 runs (265 atoms): 756 to 1,950 s each on 16 vCPUs (AMD EPYC, Intel Xeon).", "r²SCAN relaxation of the stack in our DFT code, 10 runs (265 atoms): 202 to 1,606 s each on 16 vCPUs (AMD EPYC, Intel Xeon)."]}